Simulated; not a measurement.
{"formula": "K6MgBr8", "space_group": "Fm-3m", "property": "refractive index and optical absorption", "method": {"name": "r²SCAN+rVV10 by independent particles, moved to HSE06's gap, without excitons, local fields, phonons or spin–orbit coupling", "program": "dft", "known_error": "In our tests on 54 crystals with direct gaps over 1.2 eV, it missed the refractive index measured below the gap by 3% on average, while Abbe numbers were about a quarter too high, and absorption near the edge was often only half the measured."}, "notes": ["The onsets rest on HSE06's gap, which is too narrow in such halides, and leave out excitons, which lower a real edge and so take back part of that error. In our tests on five, that gap lay from 1.5 eV under the measured edge of absorption to 0.3 above it.", "The remaining notes are on the crystal's structure and ground state.", "The gap of a halide in r²SCAN+rVV10 is typically 25 to 35% too narrow, by our tests."], "caution": "Some of these results are doubtful; see the notes after them.", "structure": {"cell": {"a": 12.908}, "sites": [["K", "24d", 0, 0.25, 0.25], ["Mg", "4a", 0, 0, 0], ["Br", "8c", 0.25, 0.25, 0.25], ["Br", "24e", 0.2114, 0, 0]], "relaxed_in": "r²SCAN+rVV10", "starting_structure": "a calculated one, made by putting other elements into a structure from the Materials Project or the Crystallography Open Database and relaxing it with the learned potential PET-OMat"}, "values": {"refractive_index_at_long_wavelengths": 1.61, "electronic_permittivity": 2.59, "refractive_index_at_589_nm": 1.63, "abbe_number": 38, "onset_of_direct_absorption_at_1_per_μm_eV": 5.47, "onset_above_band_gap_eV": 0.01, "onset_of_direct_absorption_at_10_per_μm_eV": 6.34, "direct_absorption_at_589_nm_per_μm": 0, "efficiency_of_an_ideal_solar_cell_0.5_μm_thick_by_direct_absorption_percent": 0.0}, "ground_state": {"method": "r²SCAN+rVV10", "program": "dft", "energy_above_hull_meV_per_atom": 21, "magnetic_order": "none"}, "notes_on_the_results": {"notes": ["Every transition is moved up by 0.63 eV, which makes the least direct gap 5.46 eV, as in HSE06. That is also its band gap.", "The transition across r²SCAN+rVV10's least direct gap, at Γ, is allowed: its Kane energy 2|p|²/m is 6.15 eV, as a mean over polarisations. That is summed over the 3 transitions within about 0.03 eV of the lowest.", "Up to 12 eV, the mean ε₂, smoothed by 0.1 eV, has peaks of 4.1 at 8.5 eV and 4.6 at 10.4 eV.", "Spin–orbit coupling, which is left out, narrows the least direct gap by 0.17 eV, and may move the onsets by as much."]}, "run_times": {"this_property": ["HSE06 single point with band energies (15 atoms, 2×2×2 k-mesh, bands at 1 k-point): 9 s on 16 vCPUs (Intel Xeon).", "r²SCAN+rVV10 single point with independent-particle optics (15 atoms, 3×3×3 k-mesh, 152 bands, k·p interpolation between the k-points): 45 s on 4 vCPUs (Intel Xeon).", "r²SCAN+rVV10 single point with independent-particle optics (15 atoms, 3×3×3 k-mesh, 1 k-point for the optics, 49 empty bands): 34 s on 4 vCPUs (Intel Xeon).", "Together these used 7.7 vCPU-minutes."]}}